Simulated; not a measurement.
{"formula": "Ni2NbSn", "space_group": "Fm-3m", "property": "relaxed structure and ground state", "method": {"name": "vdW-DF2", "program": "VASP 6.6.1", "in_general": "The crystal is relaxed with density functional theory in VASP, a plane-wave PAW code, using vdW-DF2, a nonlocal van der Waals functional, with spin. DFT starts from a learned potential's guess (PET-MAD or PET-OMat) where that lies near the starting structure, and from the starting structure too where the guess goes far. A few collinear magnetic orders are tried wherever a moment survives, and the relaxation keeps the starting symmetry unless such an order lowers it. All this is at 0 K, for perfectly ordered crystals, without zero-point energy, spin–orbit coupling or a Hubbard U. VASP gives the energies, forces and stresses, and our own optimiser moves the atoms and the cell, with the stress corrected for the finite cutoff."}, "values": {"volume_Å3_per_atom": 16.04, "density_g_per_cm3": 8.52, "formation_energy_eV_per_atom": -0.054, "band_gap_eV": 0.0, "magnetic_order": "none"}, "structure": {"cell": {"a": 6.355}, "sites": [["Ni", "8c", 0.25, 0.25, 0.25], ["Nb", "4a", 0, 0, 0], ["Sn", "4b", 0.5, 0.5, 0.5]], "relaxed_in": "vdW-DF2", "starting_structure": "a measured one from the Crystallography Open Database", "before_relaxation": {"space_group": "Fm-3m", "cell": {"a": 6.179}, "sites": [["Ni", "8c", 0.25, 0.25, 0.25], ["Nb", "4a", 0, 0, 0], ["Sn", "4b", 0.5, 0.5, 0.5]]}}, "measured": ["Measured at an unlisted temperature: a = 6.179 Å (Wernick et al., Materials Letters 2, 90, 1983; COD 1539316). The relaxed volume is 8.8% larger."], "notes_on_the_results": {"notes": ["Relaxed Ni₂NbSn: space group Fm-3m, 4 atoms in the primitive cell, 16.04 Å³ per atom, 8.52 g/cm³", "Neighbours: Ni has 4 Nb at 2.75 Å, 4 Sn at 2.75 Å and 6 Ni at 3.18 Å. Nb has 8 Ni at 2.75 Å and 6 Sn at 3.18 Å. Sn has 8 Ni at 2.75 Å and 6 Nb at 3.18 Å.", "Formation energy: −0.054 eV per atom, from ferromagnetic fcc Ni (space group Fm-3m), bcc Nb (space group Im-3m) and grey Sn (space group Fd-3m).", "Magnetism: no moments. No lower state came from starting with parallel or opposed spins.", "Band gap (vdW-DF2): none, so it is a metal. The density of states at the Fermi level, averaged over about 0.1 eV, is 0.63 per eV per atom."]}, "run_times": {"this_calculation": ["VASP, vdW-DF2 single point, 9 runs (light settings): from 25 s (4 atoms, 432 k-points) to 3.1 min (4 atoms, 4×4×4 k-mesh, spin-polarised) on 16 vCPUs, summing to 13 min.", "The learned potential PET-OMat, finite-difference Hessian to precondition DFT's relaxation, 2 runs (4 atoms): 8 to 9 s each on 4 vCPUs (Intel Xeon).", "VASP, vdW-DF2 relaxation, 2 runs (4 atoms, 3 steps): 1.8 min (7×7×7 k-mesh) and 3.2 min (12×12×12 k-mesh) on 16 vCPUs (AMD EPYC).", "VASP, vdW-DF2 single point with band energies (4 atoms, 9×9×9 k-mesh, bands at 72 k-points): 95 s on 16 vCPUs (AMD EPYC).", "Together these used 5.1 vCPU-hours."]}}